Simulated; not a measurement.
{"formula": "MoTeSe", "space_group": "R3m", "property": "Raman spectrum", "method": {"name": "harmonic modes at Γ, from force constants by displacements in r²SCAN+rVV10, and Born charges and Raman tensors by perturbation theory in r²SCAN, with Placzek's formula for a powder's areas at 532 nm and 300 K, off resonance", "program": "The DFT code, with our own scripts for the modes, their symmetries and their areas", "known_error": "In our tests on 40 insulators, half of 110 measured Raman lines were met within 1.4%, and nine in ten within 7%; the line of largest area was the one that is measured strongest in 8 of 10 crystals (whose spectra we took from memory), and no efficiency was set against a measured one."}, "notes": ["Strongest means of largest area. Widths aren't calculated, and a narrow line may stand taller.", "Only a few kinds of bond are examined in naming a mode's motion, so it may also stretch others.", "Polar modes are given at their transverse frequencies, with only the Raman area that is scattered within about 15 cm⁻¹ of those. Their longitudinal and oblique waves scatter at other frequencies, and are left out of the lines, the total and the shares.", "Stability away from Γ wasn't calculated.", "The values leave out spin–orbit coupling.", "The remaining notes are on the crystal's structure and ground state.", "Without spin–orbit coupling, a narrow gap in r²SCAN+rVV10 of a compound of Sb, Te, Hg or Tl can be too wide as well as too narrow."], "caution": "Some of these results are doubtful; see the notes after them.", "structure": {"cell": {"a": 3.426, "c": 20.419}, "sites": [["Mo", "3a", 0, 0, 0], ["Te", "3a", 0, 0, 0.2426], ["Se", "3a", 0, 0, 0.4117]], "relaxed_in": "r²SCAN+rVV10", "starting_structure": "a calculated one from the Open Quantum Materials Database"}, "values": {"lines_allowed_by_symmetry": 4, "strongest_line_cm-1": 206, "strongest_line_percent_of_area": 83, "strongest_line_efficiency_1e-9_per_cm_per_sr": 8600, "total_efficiency_1e-9_per_cm_per_sr": 10000, "lines": [{"frequency_cm-1": 140, "symmetry": "E", "area_percent_of_strongest": 3, "kinetic_energy_and_motion": "Te 50%, Se 45%"}, {"frequency_cm-1": 206, "symmetry": "A1", "area_percent_of_strongest": 100, "kinetic_energy_and_motion": "Te 51%, Se 43%"}, {"frequency_cm-1": 263, "symmetry": "E", "area_percent_of_strongest": 7, "kinetic_energy_and_motion": "Mo 64%, Se 28%; stretches Mo–Se and Mo–Te"}, {"frequency_cm-1": 322, "symmetry": "A1", "area_percent_of_strongest": 10, "kinetic_energy_and_motion": "Mo 63%, Se 31%; stretches Mo–Se and Mo–Te"}], "optical_modes_by_where_symmetry_allows_them": {"Raman and infrared": "2A1 + 2E"}, "mean_electronic_permittivity": 14.58}, "ground_state": {"method": "r²SCAN+rVV10", "program": "dft", "energy_above_hull_meV_per_atom": 27, "magnetic_order": "none"}, "notes_on_the_results": {"notes": ["In the vibration at 206 cm⁻¹, with the largest move of an atom taken as 0.1 Å, the first-order changes of length include +0.04 Å for Mo–Se (2.54 Å long) and +0.08 Å for Mo–Te (2.71 Å long).", "With a least direct gap of only 1.35 eV in r²SCAN+rVV10, the Raman strengths are rough, and in our test a gap of 1.2 eV gave ZnO the wrong strongest line. They grow fast as a gap narrows, so any error in the gap shows in them, and a laser of 2.33 eV that is near the real gap, or above it, gives other strengths, by resonance."]}, "run_times": {"this_property": ["r²SCAN+rVV10 finite-difference Γ-point phonons with their ground state (3 atoms, 432 k-points): 16 s on 16 vCPUs (Intel Xeon).", "r²SCAN DFPT permittivity and Born charges with their ground state (3 atoms, 432 k-points, further k-points of its own for the field's response): 39 s on 4 vCPUs (Intel Xeon).", "r²SCAN DFPT Raman tensors and χ⁽²⁾ with their ground state (3 atoms, 7×7×7 k-mesh, 10×10×10 k-mesh for the density and further k-points of its own for the field's response): 2.2 min on 16 vCPUs (Intel Xeon).", "Together these used 43 vCPU-minutes."]}}